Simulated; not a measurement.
{"formula": "SrMgRh", "space_group": "P-62m", "property": "orbital make-up of the electronic states", "method": {"name": "r²SCAN, with Löwdin's projections of the states", "program": "our DFT code", "known_error": "In our tests on 61 crystals, our DFT code and VASP agreed within 0.05 eV on a centre and 1 point on a share nine times in ten, but another choice of orbitals often changes a share by 10 to 60% of itself, and typically moves a centre by 0.1 eV, or by 0.3 for an early metal's d and 0.7 for a metal's p."}, "notes": ["Our DFT code projects the states on free atoms' orbitals, made orthogonal by Löwdin's method, and our own script averages over energy, so counts and shares are approximate.", "A shell's centre is the mean energy of the middle 80% of its filled states, over all its element's atoms, and its marks are the means around their 10% and 90% points. Its count includes its share of the bonds, so a formally empty shell has one too.", "Energies are from the Fermi level, and states are counted down to −12 eV. A shell may have gaps between its marks, so its centre is a mean and needn't be a level. Weight in a distant band can pull a mark far out, and the centre too.", "Densities of states are of both spins, and are converged to about 5%, except beside narrow peaks and in dips. Those at the Fermi level are averaged over about 0.1 eV, so beside a steep edge they take in its tail.", "The empty d shell of Sr is projected on for the shares, and not for the counts.", "The d shell of Sr is wide enough to take in part of the neighbours' states, so its weight at the Fermi level can be too high."], "caution": "Some of these results are doubtful; see the notes after them.", "values": {"filled_shells": {"Rh 4d": {"electrons_per_atom": 9.1, "centre_eV": -1.56, "lower_mark_eV": -2.3, "upper_mark_eV": -1.1}}, "states_at_the_fermi_level_per_eV_per_atom": 0.52, "mean_states_per_eV_per_atom_in_ranges_from_the_fermi_level": {"−1.5 to 0 eV": 1.27, "−0.3 to 0 eV": 0.39, "0 to 0.3 eV": 0.5, "0 to 1.5 eV": 0.48}, "shares_at_the_fermi_level_percent": {"Sr 4d": 30, "Rh 4d": 26, "the rest": 43}, "states_at_the_fermi_level_per_eV_per_atom_of_its_element": {"Sr 4d": 0.47, "Rh 4d": 0.41}}, "structure": {"cell": {"a": 7.333, "c": 4.473}, "sites": [["Sr", "3f", 0.418, 0, 0], ["Mg", "3g", 0.7603, 0, 0.5], ["Rh", "1a", 0, 0, 0], ["Rh", "2d", "1/3", "2/3", 0.5]], "relaxed_in": "r²SCAN", "starting_structure": "a calculated one from the Alexandria database"}, "ground_state": {"method": "r²SCAN", "program": "our DFT code", "energy_above_hull_meV_per_atom": 60, "magnetic_order": "none"}, "notes_on_the_results": {"notes": ["Within 1.5 eV of the Fermi level the density of states, per eV and atom and averaged over about 0.1 eV, is highest (3.91) at −1.25 eV. It stays above half of that from −2.08 to −1.12 eV, which reaches beyond those 1.5 eV. Within 1.5 eV of the Fermi level it is lowest (0.17) at −0.35 eV.", "The rest of the states lies in shells that aren't named, such as most elements' outer s, or in no orbital, as between the atoms. At the Fermi level it is so large that the named shells are a poor description. Most metals' empty p shells aren't projected on, so their neighbours' counts and shares take in part of that weight.", "The remaining notes are on the crystal's structure and ground state.", "Another structure of this formula, one from Alexandria in space group P4/nmm, lies 31 meV per atom below the crystal."]}, "run_times": {"this_property": ["Our DFT code, r²SCAN single point with density of states, 2 runs (9 atoms, 288 k-points, 1,815-point k-mesh for the density of states): 30 to 39 s each on 16 vCPUs (Intel Xeon).", "Of these, the runs added for the analysis of the shells (methods run: r²SCAN) used 10 vCPU-minutes.", "Of these, the runs added for the analysis of the Fermi level (methods run: r²SCAN) used 8.0 vCPU-minutes.", "A calculation may also rest on runs that weren't added for it."]}}